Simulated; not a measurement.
{"formula": "Li2Ge3Br8", "space_group": "C2/m", "property": "relaxed structure and formation energy", "method": {"name": "r²SCAN+rVV10", "program": "dft"}, "notes": ["A learned potential took the relaxation's first steps, and DFT finished it. No distortion of lower symmetry was looked for, except any that an order of spins or orbitals brings, so the crystal may be unstable against one.", "The hull is built from a list of measured and predicted phases of these elements, in the same method. Most of those were relaxed by a learned potential and then loosely by DFT, which in a few left the potential's cell as it was.", "A label such as Ge1 counts that element's sites, in the structure's order.", "The formation energy is relative to bcc Li, diamond Ge and solid Br₂.", "Our list of phases has no other structure of this formula, so none was compared.", "The gap of a halide in r²SCAN+rVV10 is typically 25 to 35% too narrow, by our tests."], "values": {"formation_energy_eV_per_atom": -0.901, "energy_above_hull_meV_per_atom": 23, "cohesive_energy_eV_per_atom": 3.0, "band_gap_eV": 2.77, "gap_is_direct": false, "least_direct_gap_eV": 2.79, "density_g_per_cm3": 4.16, "volume_Å3_per_atom": 26.77, "magnetic_order": "none", "dimensions_of_bonding": 3, "is_polar": false, "nearest_neighbours_Å": {"Li–Br": 2.66, "Ge–Br": 2.7}, "neighbours": {"Li": "6 Br at 2.66 to 2.89 Å [LiBr₆ octahedron, angles 85 to 94°]", "Ge1": "6 Br (2 at 2.80 and 4 at 2.81 Å) [GeBr₆ octahedron]", "Ge2": "6 Br (2 at 2.70, 2 at 2.80 and 2 at 2.92 Å) [GeBr₆ octahedron]", "Br1": "3 Ge (1 at 2.80 and 2 at 2.92 Å) and 1 Li at 2.89 Å", "Br2": "1 Li at 2.66 Å and 2 Ge at 2.70 Å", "Br3": "2 Li at 2.67 and 2.83 Å and 2 Ge at 2.80 and 2.81 Å"}, "shortest_distances_of_other_pairs_Å": {"Ge–Ge": 3.8, "Li–Ge": 3.84, "Li–Li": 3.96}, "lowest_mixture_of_other_formulas": [{"formula": "GeBr2", "space_group": "P2_1/c", "share_of_atoms": 0.692, "formation_energy_eV_per_atom": -0.563, "structure_is_from": "the Materials Project"}, {"formula": "LiBr", "space_group": "Fm-3m", "share_of_atoms": 0.308, "formation_energy_eV_per_atom": -1.736, "structure_is_from": "the Materials Project"}], "energy_above_that_mixture_meV_per_atom": 23}, "structure": {"cell": {"a": 13.674, "b": 7.9, "c": 6.854, "beta": 109.93}, "sites": [["Li", "4i", 0.248, 0, 0.4814], ["Ge", "2a", 0, 0, 0], ["Ge", "4h", 0, 0.2592, 0.5], ["Br", "4i", 0.132, 0, 0.7639], ["Br", "4i", 0.3751, 0, 0.2608], ["Br", "8j", 0.1286, 0.2464, 0.2574]], "relaxed_in": "r²SCAN+rVV10", "before_relaxation": {"source": "a calculated one from the Alexandria database", "space_group": "C2/m", "cell": {"a": 14.084, "b": 8.091, "c": 7.081, "beta": 110.61}, "sites": [["Li", "4i", 0.2484, 0, 0.4734], ["Ge", "2a", 0, 0, 0], ["Ge", "4h", 0, 0.2571, 0.5], ["Br", "4i", 0.1253, 0, 0.761], ["Br", "4i", 0.3749, 0, 0.2713], ["Br", "8j", 0.1267, 0.2401, 0.2651]]}}, "notes_on_the_results": {"notes": ["Through its 6 Br, Li shares edges with 2 Li and 5 Ge, and corners with 3 Ge. Through its 6 Br, Ge1 shares edges with 2 Li and 4 Ge, and corners with 6 Li. Through its 6 Br, Ge2 shares edges with 4 Li and 4 Ge.", "The relaxed crystal is itself among the listed phases, one from Alexandria.", "No moments survive from a start with parallel spins.", "The band gap is indirect, from a point near k = (1, 0.19, 0) to the zone-boundary point k = (1, 0, 0). At their nearest, the two edges' k-points lie 0.15 Å⁻¹ apart. The least direct gap lies at the zone-boundary point k = (1, 0, 0). Here k is in the reciprocal axes of the conventional cell."], "on_the_method": {"known_error": "On compounds with a large volume per atom in our tests, it missed measured formation enthalpies by 0.06 eV per atom and volumes by 1.7% on average. Its competing phases and elements may have used any of our builds. Put on one zero, their energies agreed within 0.13 meV per atom in nine of ten, but about one magnetic run in fifty ended in another state."}}, "run_times": {"relaxation_and_ground_state": ["The learned potential PET-MAD, first guess at the structure, which DFT may not use (13 atoms): 11 s on 4 vCPUs (AMD EPYC).", "r²SCAN+rVV10 single point (13 atoms, 30 k-points, spin-polarised): 14 s on 4 vCPUs (Intel Xeon).", "r²SCAN+rVV10 single point (13 atoms, 126 k-points): 7 s on 16 vCPUs (Intel Xeon).", "r²SCAN+rVV10 relaxation (13 atoms, 30 k-points, 6 steps): 17 s on 16 vCPUs (AMD EPYC).", "r²SCAN+rVV10 single point with band energies, 2 runs (13 atoms, 30 k-points): 8 s (bands at 82 k-points) and 10 s (bands at 26 k-points) on 16 vCPUs (Intel Xeon).", "r²SCAN+rVV10 single point with band energies (13 atoms, 30 k-points, bands at 17 k-points): 13 s on 4 vCPUs (Intel Xeon).", "Together these used 14 vCPU-minutes."]}}